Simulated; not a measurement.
{"formula": "CsAgO", "space_group": "I4/mmm", "property": "point defect", "of": {"defect": "Cl on O's site"}, "method": {"name": "HSE06 supercell at one k-point, with the atoms held where r²SCAN+rVV10 left them after a search in PBEsol, and corrected for its size", "program": "VASP 6.6.1, with our DFT code for the band gap and the permittivities, and pydefect 0.10.1 for the correction"}, "notes": ["Charges from +1 to −1 were calculated, in a supercell of 48 atoms whose images lie 11.8 Å apart. There, at one mean-value k-point, away from Γ, VASP relaxed eight defect structures with PBEsol, and then, with r²SCAN+rVV10, the best at each charge that the defect held. A relaxation stops, often at its first step in the second functional, once it is predicted to gain under 4 meV more in the first or 8 meV in the second, and that gain is counted. One that runs out of steps may have up to 50 meV left. The size correction (after Kumagai and Oba) uses a static permittivity of 6.4 to 7.0 by axis.", "Only the nearest neighbours are listed, so longer bonds may be left out.", "The remaining notes are on the crystal's structure and ground state.", "A measured crystal that otherwise matches it is reported with a distortion to a lower symmetry, which the calculated one lacks.", "r²SCAN+rVV10 puts Cu's and Ag's filled d levels too high, so such a compound's gap is typically 0.8 to 1.5 eV too narrow, and can close."], "caution": "Some of these results are doubtful; see the notes after them.", "values": {"host_band_gap_eV": 2.75, "stable_charges": null, "transition_levels": [{"charges": "+1/-1", "above_valence_band_eV": null, "below_conduction_band_eV": null}]}, "structure": {"cell": {"a": 10.131, "c": 6.129}, "sites": [["Cs", "8i", 0.3036, 0, 0], ["Ag", "8h", 0.3572, 0.3572, 0], ["O", "8j", 0.2144, 0.5, 0]], "relaxed_in": "r²SCAN+rVV10", "starting_structure": "a measured one from the Crystallography Open Database"}, "ground_state": {"method": "r²SCAN+rVV10", "program": "our DFT code", "energy_above_hull_meV_per_atom": 0, "magnetic_order": "none"}, "notes_on_the_results": {"notes": ["VASP then ran HSE06 on two of the defect's structures and on the perfect cell, with the atoms held. Those are the states that were stable in r²SCAN or might become so, and the hybrid hasn't tested any other charge. The valence-band top is the perfect cell's highest level, moved by r²SCAN's step from its k-point to the true top, and the gap of 2.7 eV is HSE06's by our DFT code.", "As the Fermi level rises through the gap, the defect's charge seems to go from +1 to −1. (+1/−1) isn't settled: at a charge of 0, the search for a trapped electron found only one that has at most a quarter of its orbital on any one atom, and whose depth this method can't give. Such a carrier can still be a small polaron that one atom shares with its neighbours. By r²SCAN or r²SCAN+rVV10, with the self-interaction taken out, most that we examined had over two thirds of their orbital on seven atoms. Whatever that state's energy, the charges +1 and −1 cross 2.41 eV above the valence-band top and 0.34 eV below the conduction-band bottom, so the donor level is at least that deep. The charge of −1 may not be stable at all, since the state at a charge of 0 may lie lower.", "Counting from the valence-band top, the study from r²SCAN+rVV10's energies, in the same gap, has (+1/−1) unsettled at 2.25 eV. Not all of that study's levels are settled.", "At a charge of +1, it has 2 Ag at 2.36 Å and 4 Cs at 3.21 to 3.28 Å, where O had 2 Ag at 2.05 Å and 4 Cs at 2.95 to 3.07 Å. At a charge of −1, it has 4 Cs at 3.02 to 3.28 Å and 2 Ag at 3.05 Å, where O had 2 Ag at 2.05 Å and 4 Cs at 2.95 to 3.07 Å, and lies 0.8 Å off the site.", "HSE06 often makes so wide a gap too narrow, by a few tenths of an eV or, in the widest, by over 2 eV, so levels may lie further from one edge or both than is given, and one just inside the true gap may be missed.", "The remaining notes are on the crystal's structure and ground state.", "The crystal's relaxation began in space group I4/m with 12 atoms in the primitive cell, and ended within 0.03 Å of the higher symmetry of space group I4/mmm.", "Learned potentials relaxed some other structures of this formula and put them higher, and DFT didn't calculate them, so one may still be lower."], "on_the_method": {"known_error": "Twenty donors' levels were 0.13 eV from measured ones on average, but the eight deeper than 0.1 eV were 0.3 off and the worst 1.2."}}, "run_times": {"this_property": ["Our DFT code, r²SCAN single point, 2 runs (12 atoms): 8 s (32 k-points) and 17 s (160 k-points) on 4 vCPUs (AMD EPYC).", "Our DFT code, r²SCAN single point with band energies, 2 runs (12 atoms, 32 k-points): 7 s (bands at 3 k-points) and 16 s (bands at 34 k-points) on 4 vCPUs (AMD EPYC).", "Our DFT code, HSE06 single point (12 atoms, 45 k-points): 41 s on 16 vCPUs (AMD EPYC).", "Our DFT code, r²SCAN single point with band energies (12 atoms, 81 k-points, bands at 4 k-points): 13 s on 4 vCPUs (AMD EPYC).", "Our DFT code, r²SCAN DFPT Γ-point phonons, permittivity and Born charges with their ground state (12 atoms, 45 k-points, further k-points of its own for the field's response): 34 s on 16 vCPUs (AMD EPYC).", "pydefect, finite-size charge corrections, 12 runs: 2 to 3 s each on 4 vCPUs, summing to 25 s.", "Its runs, timed or not, include those on the perfect crystal, and the semilocal search for the defect's structures."]}}